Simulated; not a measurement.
{"formula": "Eu3Al2As4", "space_group": "C2/c", "property": "Bader charges", "method": {"name": "r²SCAN+rVV10, with Bader's analysis of the density", "program": "our DFT code", "known_error": "In our tests on over 100 crystals, our DFT code's and VASP's mean charges of an element differed by 0.01 e in the median, and by about 0.3 e at most, in perchlorates, where our DFT code's match a calculation with all the electrons."}, "notes": ["Sites are numbered by element in the order of the structure's list, and are given only where an element's atoms differ by 0.05 e or more.", "A Bader charge is not an oxidation state: in a salt it's usually smaller, and in an alloy it also counts how the atoms share the space.", "Our own script averages the atoms' charges, and gives any maximum of the density on a bond between two like atoms of a non-metal or metalloid to those atoms.", "Electrons between the atoms, as in an electride, count as an atom's unless the density has a maximum there.", "The remaining notes are on the crystal's structure and ground state.", "r²SCAN can make the volume of a compound of divalent Eu 5% too small."], "caution": "The crystal's structure or ground state is in some doubt; see the notes after the results.", "structure": {"cell": {"a": 13.251, "b": 10.296, "c": 6.667, "beta": 90.59}, "sites": [["Eu", "4e", 0, 0.0983, 0.25], ["Eu", "8f", 0.1204, 0.3722, 0.9689], ["Al", "8f", 0.2049, 0.1243, 0.5849], ["As", "8f", 0.1131, 0.3267, 0.4749], ["As", "8f", 0.1569, 0.0857, 0.9339]], "relaxed_in": "r²SCAN+rVV10", "starting_structure": "a calculated one from the Materials Project"}, "values": {"mean_charges_e": {"Eu": 1.36, "Al": 2.0, "As": -2.02}, "charges_of_unlike_sites_e": {"As1": -2.04, "As2": -1.99}, "mean_basin_volumes_Å3": {"Eu": 21.5, "Al": 7.6, "As": 37.0}}, "ground_state": {"method": "r²SCAN+rVV10", "program": "our DFT code", "energy_above_hull_meV_per_atom": 0, "magnetic_order": "ferromagnetic"}, "notes_on_the_results": {"notes": ["The remaining notes are on the crystal's structure and ground state.", "r²SCAN puts europium's filled 4f states too high, which often closes a gap, and then makes its magnetic order unreliable. In that functional the crystal's electrons nearly fill whole bands, so the real one may well be a semiconductor.", "r²SCAN+rVV10 can choose the wrong magnetic order in a metal."]}, "run_times": {"this_property": ["Our DFT code, r²SCAN+rVV10 single point with Bader charges (18 atoms, 192 k-points, spin-polarised): 2.2 min on 16 vCPUs (AMD EPYC)."]}}